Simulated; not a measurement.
{"formula": "YPSe4", "space_group": "P2_1/c", "property": "spin–orbit splittings at the band edges", "method": {"name": "r²SCAN with spin–orbit coupling", "program": "dft", "known_error": "In our tests on 11 semiconductors with no atom heavier than tellurium, r²SCAN's split-off energies were typically 5% under the measured ones (in Carrier and Wei, arXiv:cond-mat/0403409), while its gaps are usually too narrow, and its spin splittings have had only one test against measurement (Sakano et al., arXiv:1205.3005)."}, "notes": ["The bands, and so the gap, were made self-consistent with spin–orbit coupling, with no atom moved.", "The crystal has an inversion, which with time reversal keeps every level twofold, so no band's spins are split.", "The remaining notes are on the crystal's structure and ground state.", "The gap in r²SCAN+rVV10 is typically 20 to 30% too narrow, by our tests."], "values": {"r²SCAN_gap_without_the_coupling_eV": 1.53, "r²SCAN_gap_with_the_coupling_eV": 1.52, "valence_top_at": "Γ", "conduction_bottom_at": "Γ", "valence_spin_splitting_meV": 0, "valence_spin_splitting_coefficient_α_eV_Å": 0, "conduction_spin_splitting_meV": 0, "conduction_spin_splitting_coefficient_α_eV_Å": 0}, "structure": {"cell": {"a": 8.605, "b": 6.787, "c": 13.19, "beta": 122.5}, "sites": [["Y", "4e", 0.0602, 0.1738, 0.1663], ["P", "4e", 0.2044, 0.227, 0.4665], ["Se", "4e", 0.0903, 0.7383, 0.5917], ["Se", "4e", 0.2442, 0.5515, 0.8943], ["Se", "4e", 0.2607, 0.0494, 0.8676], ["Se", "4e", 0.3817, 0.2513, 0.66]], "relaxed_in": "r²SCAN+rVV10", "starting_structure": "a guess, made by putting other elements into another crystal's structure, and relaxing or resizing it with learned potentials"}, "ground_state": {"method": "r²SCAN+rVV10", "program": "dft", "energy_above_hull_meV_per_atom": 0, "magnetic_order": "none"}, "notes_on_the_results": {"notes": ["Without the coupling, neither edge is a threefold level that lies clear of the other bands, so no split-off energy is given."]}, "run_times": {"this_property": ["r²SCAN single point (24 atoms, 18 k-points): 21 s on 4 vCPUs (AMD EPYC).", "r²SCAN single point (24 atoms, 60 k-points): 14 s on 16 vCPUs (AMD EPYC).", "r²SCAN single point with band energies (24 atoms, 18 k-points, bands at 44 k-points): 21 s on 16 vCPUs (AMD EPYC).", "r²SCAN single point with band energies (24 atoms, 18 k-points, bands at 5 k-points): 24 s on 4 vCPUs (AMD EPYC).", "r²SCAN+SOC single point with band energies (24 atoms, 18 k-points, with a search for the band edges over many further k-points): 35 s on 16 vCPUs (AMD EPYC).", "Together these used 22 vCPU-minutes."]}}